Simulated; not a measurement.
{"formula": "C16H12F3NO3", "space_group": "P-1", "property": "relaxed structure and formation energy", "method": {"name": "r²SCAN+rVV10", "program": "dft", "known_error": "On molecular and organic crystals with hydrogen in our tests, none with a Hubbard U, it put 14 formation energies 0.1 eV per atom below their measured enthalpies, and made volumes 5% too small, on average. Its competing phases and elements may have used any of our builds. Put on one zero, their energies agreed within 0.13 meV per atom in nine of ten, but about one magnetic run in fifty ended in another state."}, "notes": ["The hull is built from a list of measured and predicted phases of these elements, in the same method. Most of those were relaxed by a learned potential and then loosely by DFT, which in a few left the potential's cell as it was.", "The formation energy leaves out zero-point energy, which matters with so much hydrogen, and in our tests those of compounds rich in N–H bonds lay 0.06 to 0.19 eV per atom below their measured enthalpies.", "The cohesive energy is relative to free atoms, and not to free molecules.", "An organic compound can lie far above the hull and still keep, since its bonds change only over high barriers.", "The groups are judged by their atoms' distances, and leave out bonds to metals.", "A label such as C1 counts that element's sites, in the structure's order.", "The formation energy is relative to graphite, H₂ molecules, O₂ molecules, N₂ molecules and F₂ molecules.", "Our list of phases has no other structure of this formula, so none was compared.", "In a crystal of molecules, the gap in r²SCAN+rVV10 was typically 35 to 45% narrower than by G₀W₀ in our tests."], "structure": {"cell": {"a": 6.795, "b": 9.66, "c": 11.001, "alpha": 97.33, "beta": 106.62, "gamma": 99.61}, "sites": [["C", "2i", 0.0304, 0.042, 0.2776], ["C", "2i", 0.0418, 0.2102, 0.7214], ["C", "2i", 0.0404, 0.929, 0.3451], ["C", "2i", 0.0706, 0.986, 0.856], ["C", "2i", 0.1326, 0.1889, 0.3443], ["C", "2i", 0.1316, 0.2395, 0.8562], ["C", "2i", 0.1506, 0.1243, 0.9224], ["C", "2i", 0.1966, 0.3874, 0.922], ["C", "2i", 0.2588, 0.4324, 0.0509], ["C", "2i", 0.2836, 0.6434, 0.6136], ["C", "2i", 0.3174, 0.5808, 0.1144], ["C", "2i", 0.3333, 0.6965, 0.0493], ["C", "2i", 0.3625, 0.6117, 0.2492], ["C", "2i", 0.3941, 0.8336, 0.1187], ["C", "2i", 0.4015, 0.796, 0.6888], ["C", "2i", 0.4214, 0.7513, 0.3132], ["H", "2i", 0.0304, 0.2986, 0.6701], ["H", "2i", 0.082, 0.896, 0.9052], ["H", "2i", 0.1208, 0.9496, 0.4484], ["H", "2i", 0.1997, 0.2033, 0.4508], ["H", "2i", 0.1858, 0.4656, 0.8591], ["H", "2i", 0.2307, 0.1445, 0.0255], ["H", "2i", 0.2637, 0.3556, 0.115], ["H", "2i", 0.3053, 0.6823, 0.9461], ["H", "2i", 0.3472, 0.526, 0.3026], ["H", "2i", 0.414, 0.928, 0.0763], ["H", "2i", 0.4521, 0.7827, 0.4162], ["H", "2i", 0.4836, 0.9657, 0.2999], ["O", "2i", 0.1473, 0.2901, 0.2896], ["O", "2i", 0.4355, 0.88, 0.6145], ["O", "2i", 0.4464, 0.8192, 0.8074], ["N", "2i", 0.4373, 0.8584, 0.2476], ["F", "2i", 0.0967, 0.6472, 0.5299], ["F", "2i", 0.2461, 0.5523, 0.6908], ["F", "2i", 0.3931, 0.5859, 0.5437]], "relaxed_in": "r²SCAN+rVV10", "before_relaxation": {"source": "a measured one from the Crystallography Open Database", "space_group": "P-1", "cell": {"a": 7.061, "b": 9.835, "c": 11.024, "alpha": 98.03, "beta": 106.24, "gamma": 100.18}, "sites": [["C", "2i", 0.0295, 0.0405, 0.2761], ["C", "2i", 0.0387, 0.2077, 0.7213], ["C", "2i", 0.0423, 0.9314, 0.3435], ["C", "2i", 0.0715, 0.9907, 0.8567], ["C", "2i", 0.1266, 0.1881, 0.342], ["C", "2i", 0.1306, 0.2402, 0.8552], ["C", "2i", 0.1506, 0.1287, 0.9216], ["C", "2i", 0.198, 0.3886, 0.9212], ["C", "2i", 0.2535, 0.4351, 0.0486], ["C", "2i", 0.2929, 0.6462, 0.6165], ["C", "2i", 0.3153, 0.5835, 0.1136], ["C", "2i", 0.3364, 0.6963, 0.0495], ["C", "2i", 0.3572, 0.6161, 0.2476], ["C", "2i", 0.3981, 0.8324, 0.1186], ["C", "2i", 0.4027, 0.7978, 0.6917], ["C", "2i", 0.4182, 0.7546, 0.3123], ["H", "2i", 0.0318, 0.28, 0.6752], ["H", "2i", 0.0854, 0.9178, 0.9016], ["H", "2i", 0.1053, 0.9515, 0.4323], ["H", "2i", 0.1836, 0.2067, 0.4312], ["H", "2i", 0.2025, 0.456, 0.87], ["H", "2i", 0.2175, 0.1482, 0.0098], ["H", "2i", 0.2529, 0.3678, 0.1], ["H", "2i", 0.3087, 0.6788, 0.9604], ["H", "2i", 0.3437, 0.5441, 0.2931], ["H", "2i", 0.4126, 0.9069, 0.0759], ["H", "2i", 0.4457, 0.7757, 0.4012], ["H", "2i", 0.4769, 0.9451, 0.289], ["O", "2i", 0.1369, 0.2867, 0.2873], ["O", "2i", 0.4331, 0.8803, 0.6179], ["O", "2i", 0.4466, 0.8213, 0.8095], ["N", "2i", 0.438, 0.8592, 0.2474], ["F", "2i", 0.1166, 0.6452, 0.5306], ["F", "2i", 0.2544, 0.5578, 0.6921], ["F", "2i", 0.4031, 0.5905, 0.5506]]}}, "values": {"formation_energy_eV_per_atom": -0.371, "energy_above_hull_meV_per_atom": 278, "cohesive_energy_eV_per_atom": 5.15, "band_gap_eV": 2.31, "gap_is_direct": true, "least_direct_gap_eV": 2.31, "density_g_per_cm3": 1.6, "volume_Å3_per_atom": 9.58, "magnetic_order": "none", "covalent_groups_of_non_metals_per_formula_unit": {"C14H12NO": 1, "C2F3O2": 1}, "dimensions_of_bonding": 0, "is_polar": false, "nearest_neighbours_Å": {"H–N": 1.07, "C–H": 1.08, "C–O": 1.22, "C–F": 1.34, "C–C": 1.35}, "neighbours": {"C1, C6 and C11": "3 C at 1.40 to 1.47 Å", "C2, C3, C4, C7, C8, C9, C12 and C13": "1 H at 1.08 to 1.09 Å and 2 C at 1.35 to 1.45 Å (C–C–C 119 to 126°)", "C5": "1 H at 1.11 Å, 1 O at 1.22 Å and 1 C at 1.47 Å (O–C–C 124°)", "C10": "3 F (1 at 1.34 and 2 at 1.35 Å) and 1 C at 1.55 Å", "C14 and C16": "1 H at 1.08 Å, 1 N at 1.34 Å and 1 C at 1.37 to 1.38 Å (N–C–C 120 to 121°)", "C15": "2 O at 1.23 and 1.26 Å (129° apart) and 1 C at 1.55 Å", "H1, H2, H3, H4, H5, H6, H7, H8, H9, H10 and H11": "1 C at 1.08 to 1.11 Å", "H12": "1 N at 1.07 Å, facing 1 O at 1.58 Å (N–H···O 176°)", "O1, O2 and O3": "1 C at 1.22 to 1.26 Å", "N": "1 H at 1.07 Å and 2 C at 1.34 Å (C–N–C 122°)", "F1, F2 and F3": "1 C at 1.34 to 1.35 Å"}, "lowest_mixture_of_other_formulas": [{"formula": "C", "share_of_atoms": 0.457}, {"formula": "NH4HF2", "space_group": "Pmna", "share_of_atoms": 0.229, "formation_energy_eV_per_atom": -1.183, "structure_is_from": "the Materials Project"}, {"formula": "H2O", "space_group": "R-3", "share_of_atoms": 0.171, "formation_energy_eV_per_atom": -1.067, "structure_is_from": "the Materials Project"}, {"formula": "(H3O)F", "space_group": "Pnma", "share_of_atoms": 0.143, "formation_energy_eV_per_atom": -1.363, "structure_is_from": "the Materials Project"}], "energy_above_that_mixture_meV_per_atom": 278}, "measured": ["Measured at 106 K: a = 7.061 Å, b = 9.835 Å, c = 11.024 Å, α = 98.03°, β = 106.24° and γ = 100.18° (Zhong et al., Journal of Materials Chemistry C, 2018; COD 7237528). The relaxed volume is 5.4% smaller. In the measured cell, the relaxed fractional coordinates put every atom but H within 0.15 Å of its measured place, and every H within 0.23 Å. A measured place of H is often rough, above all where it was found with X-rays, which hardly see H and put it too near the atom that it is bonded to."], "notes_on_the_results": {"notes": ["DFT reaches this structure both by itself and after a learned potential has taken the relaxation's first steps. No distortion of lower symmetry was looked for, except any that an order of spins or orbitals brings, so the crystal may be unstable against one.", "Its volume ends 5% smaller than in the measured structure from which it began. The calculation leaves out thermal and zero-point expansion.", "The strongest bonds, judged by their lengths, form separate C₁₄H₁₂ON and C₂O₂F₃ groups, and the shortest contact between those is H–O at 1.58 Å. Between atoms other than H it is O–N at 2.64 Å.", "No moments survive from a start with parallel spins.", "The band gap is direct, at a point near k = (0.06, 0.33, −0.11). The valence bands are as high at the zone-boundary point k = (0, 0.5, −0.5), to within 0.01 eV. Here k is in the reciprocal axes of the conventional cell."]}, "run_times": {"relaxation_and_ground_state": ["The learned potential PET-MAD, first guess at the structure, which DFT may not use (70 atoms): 83 s on 4 vCPUs (AMD EPYC).", "r²SCAN+rVV10 single point, 2 runs (70 atoms, 18 k-points, spin-polarised): 14 to 32 s each on 16 vCPUs.", "r²SCAN+rVV10 relaxation, 5 runs (70 atoms): from 18 s (12 k-points, 7 steps) to 49 s (18 k-points, 16 steps) on 16 vCPUs, summing to 2.3 min.", "r²SCAN+rVV10 single point with band energies, 2 runs (70 atoms, 18 k-points): 24 s (bands at 60 k-points) and 36 s (bands at 96 k-points) on 16 vCPUs (AMD EPYC).", "Together these used 71 vCPU-minutes."]}}